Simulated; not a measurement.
{"formula": "K4CdBr6", "space_group": "R-3c", "property": "effective masses", "method": {"name": "r²SCAN+rVV10 without spin–orbit coupling or phonons, as the bare bands' conductivity masses, averaged over each edge's carriers at 300 K", "program": "The DFT code and BoltzTraP2 26.3.1", "known_error": "We have no test on bands as narrow as its holes', whose masses depend strongly on the functional, and whose real carriers often hop as small polarons, while in our tests the electrons' masses of 12 semiconductors were 8% off HSE06's."}, "notes": ["A carrier's mass is the harmonic mean over directions.", "The distance to the next band is the least at one k-point, among the states within 0.1 eV of the edge.", "Coordinates of k are in the reciprocal axes of the conventional cell.", "The remaining notes are on the crystal's structure and ground state.", "The gap of a halide in r²SCAN+rVV10 is typically 25 to 35% too narrow, by our tests."], "values": {"electron_mass_mₑ": 0.46, "electron_masses_by_direction_mₑ": {"in the ab plane": 0.47, "along c": 0.45}, "electron_density_of_states_mass_mₑ": 0.45, "effective_density_of_conduction_states_at_300_K_per_cm3": 7.5e+18, "conduction_bottom_at": "Γ", "distance_to_the_next_conduction_band_eV": 0.65, "hole_mass_mₑ": 4.5, "hole_masses_by_direction_mₑ": {"in the ab plane": 3.9, "along c": 6.6}, "hole_density_of_states_mass_mₑ": 8.5, "effective_density_of_valence_states_at_300_K_per_cm3": 6.2e+20, "valence_top_at": "zone-boundary point k = (0, 0.5, 1)", "distance_to_the_next_valence_band_eV": 0.0}, "structure": {"cell": {"a": 12.6, "c": 15.493}, "sites": [["K", "6a", 0, 0, 0.25], ["K", "18e", 0.3823, 0, 0.25], ["Cd", "6b", 0, 0, 0], ["Br", "36f", 0.0344, 0.1955, 0.396]], "relaxed_in": "r²SCAN+rVV10", "starting_structure": "a calculated one from the Materials Cloud three-dimensional crystals database, as copied in the data set Massive Atomic Diversity"}, "ground_state": {"method": "r²SCAN+rVV10", "program": "dft", "energy_above_hull_meV_per_atom": 0, "magnetic_order": "none"}, "run_times": {"this_property": ["r²SCAN+rVV10 single point with band energies, 6 runs (22 atoms, 3×3×3 k-mesh): from 11 s (bands at 16 k-points) to 51 s (bands at 320 k-points) on 16 vCPUs (AMD EPYC), summing to 3.0 min.", "BoltzTraP2, band interpolation and Boltzmann transport (22 atoms, 11 bands, 396 irreducible k-points): 11 s on 4 vCPUs (Intel Xeon).", "Together these used 50 vCPU-minutes."]}}